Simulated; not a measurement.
{"formula": "Ti4ZnBi2", "space_group": "I4/mcm", "property": "Bader charges", "method": {"name": "r²SCAN, with Bader's analysis of the density", "program": "our DFT code", "known_error": "In our tests on over 100 crystals, our DFT code's and VASP's mean charges of an element differed by 0.01 e in the median, and by about 0.3 e at most, in perchlorates, where our DFT code's match a calculation with all the electrons."}, "notes": ["A Bader charge is not an oxidation state: in a salt it's usually smaller, and in an alloy it also counts how the atoms share the space.", "Our own script averages the atoms' charges, and gives any maximum of the density on a bond between two like atoms of a non-metal or metalloid to those atoms.", "Electrons between the atoms, as in an electride, count as an atom's unless the density has a maximum there.", "The values leave out spin–orbit coupling.", "The remaining notes are on the crystal's structure and ground state.", "r²SCAN can give a metal moments that are too large, or that the real one lacks, and can choose the wrong order."], "values": {"mean_charges_e": {"Ti": 1.03, "Zn": -1.49, "Bi": -1.31}, "mean_basin_volumes_Å3": {"Ti": 13.3, "Zn": 19.6, "Bi": 34.3}}, "structure": {"cell": {"a": 10.629, "c": 5.008}, "sites": [["Ti", "16k", 0.0869, 0.2062, 0], ["Zn", "4a", 0, 0, 0.25], ["Bi", "8h", 0.1403, 0.6403, 0]], "relaxed_in": "r²SCAN", "starting_structure": "a calculated one, made by putting other elements into a structure from the Materials Project or the Crystallography Open Database and relaxing it with the learned potential PET-OMat"}, "ground_state": {"method": "r²SCAN", "program": "our DFT code", "energy_above_hull_meV_per_atom": 0, "magnetic_order": "ferromagnetic"}, "run_times": {"this_property": ["Our DFT code, r²SCAN single point with Bader charges (14 atoms, 320 k-points, spin-polarised): 52 s on 16 vCPUs (AMD EPYC)."]}}